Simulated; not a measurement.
{"formula": "Sr2Au4Ga3Bi", "space_group": "P-4m2", "property": "orbital make-up of the electronic states", "method": {"name": "r²SCAN, with Löwdin's projections of the states", "program": "our DFT code", "known_error": "In our tests on 61 crystals, our DFT code and VASP agreed within 0.05 eV on a centre and 1 point on a share nine times in ten, but another choice of orbitals often changes a share by 10 to 60% of itself, and typically moves a centre by 0.1 eV, or by 0.3 for an early metal's d and 0.7 for a metal's p."}, "notes": ["Our DFT code projects the states on free atoms' orbitals, made orthogonal by Löwdin's method, and our own script averages over energy, so counts and shares are approximate.", "A shell's centre is the mean energy of the middle 80% of its filled states, over all its element's atoms, and its marks are the means around their 10% and 90% points. Its count includes its share of the bonds, so a formally empty shell has one too.", "Energies are from the Fermi level, and states are counted down to −12 eV, or −17 for Ga 4s, Ga 4p, Bi 6s and Bi 6p. A shell may have gaps between its marks, so its centre is a mean and needn't be a level. Weight in a distant band can pull a mark far out, and the centre too.", "Densities of states are of both spins, and are converged to about 5%, except beside narrow peaks and in dips. Those at the Fermi level are averaged over about 0.1 eV, so beside a steep edge they take in its tail.", "The rest of the states lies in shells that aren't named, such as most elements' outer s, or in no orbital, as between the atoms. Most metals' empty p shells aren't projected on, so their neighbours' counts and shares take in part of that weight.", "The empty d shell of Sr is projected on for the shares, and not for the counts.", "The d shell of Sr is wide enough to take in part of the neighbours' states, so its weight at the Fermi level can be too high.", "These states are calculated without spin–orbit coupling, which would split Au 5d and Bi 6p."], "values": {"filled_shells": {"Au 5d": {"electrons_per_atom": 9.6, "centre_eV": -4.94, "lower_mark_eV": -6.0, "upper_mark_eV": -3.8}, "Ga 4s": {"electrons_per_atom": 1.5, "centre_eV": -6.26, "lower_mark_eV": -8.8, "upper_mark_eV": -1.5}, "Ga 4p": {"electrons_per_atom": 2.5, "centre_eV": -2.99, "lower_mark_eV": -6.5, "upper_mark_eV": -0.3}, "Bi 6s": {"electrons_per_atom": 1.8, "centre_eV": -11.1, "lower_mark_eV": -12.3, "upper_mark_eV": -3.9}, "Bi 6p": {"electrons_per_atom": 3.5, "centre_eV": -3.31, "lower_mark_eV": -6.8, "upper_mark_eV": -0.7}}, "states_at_the_fermi_level_per_eV_per_atom": 0.44, "mean_states_per_eV_per_atom_in_ranges_from_the_fermi_level": {"−1.5 to 0 eV": 0.39, "−0.3 to 0 eV": 0.46, "0 to 0.3 eV": 0.45, "0 to 1.5 eV": 0.35}, "shares_at_the_fermi_level_percent": {"Ga 4p": 39, "Sr 4d": 21, "Au 5d": 10, "Bi 6p": 10, "Ga 4s": 7, "Bi 6s": 2, "the rest": 12}, "states_at_the_fermi_level_per_eV_per_atom_of_its_element": {"Sr 4d": 0.46, "Au 5d": 0.11, "Ga 4s": 0.1, "Ga 4p": 0.57, "Bi 6s": 0.075, "Bi 6p": 0.43}}, "structure": {"cell": {"a": 4.57, "c": 11.044}, "sites": [["Sr", "2g", 0, 0.5, 0.2362], ["Au", "1a", 0, 0, 0], ["Au", "1b", 0.5, 0.5, 0], ["Au", "2g", 0, 0.5, 0.6587], ["Ga", "1c", 0.5, 0.5, 0.5], ["Ga", "2g", 0, 0.5, 0.8861], ["Bi", "1d", 0, 0, 0.5]], "relaxed_in": "r²SCAN", "starting_structure": "a calculated one from the Alexandria database"}, "ground_state": {"method": "r²SCAN", "program": "our DFT code", "energy_above_hull_meV_per_atom": 46, "magnetic_order": "none"}, "notes_on_the_results": {"notes": ["Within 1.5 eV of the Fermi level the density of states, per eV and atom and averaged over about 0.1 eV, is highest (0.47) at −0.15 eV. Within 1.5 eV of the Fermi level it is lowest (0.26) at +1.35 eV."]}, "run_times": {"this_property": ["Our DFT code, r²SCAN single point with density of states, 2 runs (10 atoms, 256 k-points, 1,350-point k-mesh for the density of states): 31 to 36 s each on 16 vCPUs (AMD EPYC).", "Of these, the runs added for the analysis of the shells (methods run: r²SCAN) used 9.6 vCPU-minutes.", "Of these, the runs added for the analysis of the Fermi level (methods run: r²SCAN) used 8.3 vCPU-minutes.", "A calculation may also rest on runs that weren't added for it."]}}